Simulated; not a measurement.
{"formula": "BaZn4Sn3", "space_group": "P4/mmm", "property": "Bader charges", "method": {"name": "r²SCAN, with Bader's analysis of the density", "program": "our DFT code", "known_error": "In our tests on over 100 crystals, our DFT code's and VASP's mean charges of an element differed by 0.01 e in the median, and by about 0.3 e at most, in perchlorates, where our DFT code's match a calculation with all the electrons."}, "notes": ["Sites are numbered by element in the order of the structure's list, and are given only where an element's atoms differ by 0.05 e or more.", "A Bader charge is not an oxidation state: in a salt it's usually smaller, and in an alloy it also counts how the atoms share the space.", "Our own script averages the atoms' charges, and gives any maximum of the density on a bond between two like atoms of a non-metal or metalloid to those atoms.", "Electrons between the atoms, as in an electride, count as an atom's unless the density has a maximum there.", "The values leave out spin–orbit coupling.", "The remaining notes are on the crystal's structure and ground state.", "r²SCAN puts grey tin, the reference for Sn, about 0.1 eV per atom too far below white tin, the metal (against the real difference in Mehl et al., arXiv:2010.07168). So a metal's formation energy can be about 0.1 eV too high for each Sn atom, as our fit to measured intermetallics also finds, with a wide scatter. That changes its energy above the hull only where elemental Sn is a competing phase."], "values": {"mean_charges_e": {"Ba": 1.26, "Zn": 0.02, "Sn": -0.44}, "charges_of_unlike_sites_e": {"Sn1": -0.32, "Sn2": -0.5}, "mean_basin_volumes_Å3": {"Ba": 28.0, "Zn": 19.0, "Sn": 29.5}}, "structure": {"cell": {"a": 4.868, "c": 8.13}, "sites": [["Ba", "1a", 0, 0, 0], ["Zn", "4i", 0, 0.5, 0.3325], ["Sn", "1b", 0, 0, 0.5], ["Sn", "2h", 0.5, 0.5, 0.1768]], "relaxed_in": "r²SCAN", "starting_structure": "a calculated one from the Open Quantum Materials Database"}, "ground_state": {"method": "r²SCAN", "program": "our DFT code", "energy_above_hull_meV_per_atom": 57, "magnetic_order": "none"}, "run_times": {"this_property": ["Our DFT code, r²SCAN single point with Bader charges (8 atoms, 486 k-points): 22 s on 4 vCPUs (AMD EPYC)."]}}